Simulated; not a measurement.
{"subject": "Diffusion of one Ta adatom on bare InAs(110)", "series": ["Adatoms on bare InAs(110), in which the adatom changes", "Ta adatoms on bare faces of compounds and semiconductors, in which the substrate changes"], "substrate": "The cell has In₃₀As₃₀ and one adatom, in 12.90 × 12.16 Å at 90°, and is 24.6 Å high. The slab was cut from the bulk crystal, with 5 atomic layers and a bare, relaxed back. The lowest 2 are held. Its lattice constants are r²SCAN+rVV10's. The clean slab was relaxed in each semilocal method, also from one random shake, which found nothing lower by over 0.02 eV.", "method": {"r²SCAN+rVV10": "Plane-wave PAW in the DFT code, with a cutoff of 450 eV (the middle of a smooth one), 2 × 2 k-points shifted off Γ, Gaussian smearing of 0.01 eV extrapolated to zero, and a dipole correction. Spin is collinear, with a free moment. Each site and saddle is converged to 0.03 eV/Å on DFT's own forces, and each saddle's DFT curvature along its path is negative or nearly zero, unless a doubt says otherwise. Forces had an SCF tolerance of 1e-6 eV an atom, which is looser than the default. Each energy had the default, and the program's search for lower electronic states.", "rev-vdW-DF2": "Converged in the same way in the same cell, with a cutoff of 420 eV. r²SCAN+rVV10's points didn't give its barriers, so it had a search of its own, from those paths.", "PBEsol": "Converged in the same way in the same cell, with a cutoff of 420 eV. Its points began at r²SCAN+rVV10's, and it had no search of its own for other sites or paths.", "HSE06+D3(BJ)": "Single points on r²SCAN+rVV10's structures, at 420 eV, with the search for lower electronic states. D3 has its published weights, under which its coefficients can jump along a path, so the barriers are HSE06's without it. Only each route's highest saddle was repeated.", "search": "The learned potential PET-MAD-S v1.6.0 and then PET-OMat-S v1.0.0, corrected to this case's 13 r²SCAN+rVV10 points, proposed the structures. From 16 unlike places it found 0 sites and traced 0 paths between sites. Exchange with the surface's atoms isn't covered. Every energy here is DFT's, but which sites a saddle joins, and the stability of each point in other directions, rest on that corrected potential. Routes that stop at a minimum beneath the surface weren't sought.", "left_out": "The energies have no zero-point or thermal part, and no spin–orbit coupling. The cell is neutral, and the surface has no defects but those named."}, "known_errors": ["Against 87 measured barriers on flat faces, mostly of metals, r²SCAN+rVV10's median error is 26% (0.08 eV), more often too high than too low, which misses our mark of 20%. Between cases that share an adatom or a substrate and differ by over 0.1 eV, it has the right order in 169 of 186 pairs, with a mean error of 47% of the mean difference. The measurements have errors too, and those of different laboratories sometimes differ severalfold. Only 9 of them aren't on metals (Ge(001), Si(001), TiO2(110), graphene), and there the median error is 31% (0.09 eV), or 26% in PBEsol.", "Against 26 measured adsorption energies of metal atoms, nearly all on metals, r²SCAN+rVV10's median error is 26% (0.53 eV; always guessing the measured median gives 15%), and it binds too strongly in 21. That misses our mark of 10%.", "A harder search from other starts, begun on another potential, was made for 19 random cases of this sort (4 slower ones, on the less symmetric faces above all, had not ended, and may do worse). It changed 1 of 18 barriers by over 0.03 eV (+0.12 eV), and 3 more had a value in only one of the searches. Rearranged structures are only met by chance, and it met one over 0.1 eV below the usual search's lowest in 4 of those cases. In one its lowest site was 0.1 eV (3%) lower.", "Thicker or wider slabs of this sort weren't tried with an adatom."], "meanings": "An adsorption energy is from the clean slab and the free atom, and is negative where the atom binds. A barrier for hopping is the highest saddle on the lowest route that was found from the adatom's lowest site to a copy of it, less that site's energy. A structure counts as rearranged, and not as a site, if an atom of the slab has left its place, or if the adatom lies over 2 Å below where it would touch the slab from above (by covalent radii).", "doubts": ["Some of these results are doubtful; see the notes after them."], "energies_eV": {"adsorption energy": {"rev-vdW-DF2": -5.253}, "adsorption energy in the rearranged structure": {"r²SCAN+rVV10": -5.491, "PBEsol": -6.289, "HSE06+D3(BJ)": -5.328}}, "not_found": ["r²SCAN+rVV10 has no barrier for hopping in the easiest direction, as the starts that were followed sank or reacted on the learned potential. That is no proof that DFT has no site on the surface.", "rev-vdW-DF2 has no barrier for hopping in the easiest direction, as the paths that were tried lead down into a rearranged structure."], "agreement_between_methods": ["They agree on the sign of each energy that more than one of them gives."], "sites_and_saddles_in_r²SCAN+rVV10": {"rearranged structure": {"place": "beneath the surface", "nearest_neighbours_A": "1 As at 2.44, 1 As at 2.54, 1 As at 2.57, 1 In at 2.92, 1 In at 3.03", "height_over_the_clean_slab's_outermost_atom_A": -0.78, "most_displaced_atom_of_the_slab": "In, by 2.93 Å, with its neighbours 1 Ta at 3.03 Å", "adatom's_Bader_charge_e": 1.06, "adatom's_Hirshfeld_moment_muB": 0.7, "cell's_moment_muB": 1.0, "highest_filled_and_lowest_empty_level_at_the_sampled_k_points_from_the_vacuum_eV": {"r²SCAN+rVV10": [-4.4, -3.77], "HSE06+D3(BJ)": [-4.53, -3.55]}, "atoms_around_the_adatom_A": "Ta 0.00 0.00 0.00; As 1.97 0.70 1.26; As -2.20 1.02 0.75; As -0.22 -1.96 -1.65; In 1.50 2.08 -1.39; In 0.01 -2.59 1.57; In -2.39 2.43 -1.51; In -0.25 -0.48 -3.83; In 4.17 -0.22 0.17"}}, "in_the_other_searches": {"rev-vdW-DF2": {"lowest site": {"nearest_neighbours_A": "1 As at 2.49, 2 As at 2.52, 1 In at 2.85, 1 In at 2.91, 2 In at 3.14", "size_of_the_adatom's_moment_muB": 0.52}}}, "clean_surface": {"band_edges_on_a_Γ_centred_2x2_mesh_from_the_vacuum_eV": {"r²SCAN+rVV10": [-5.1, -4.14], "HSE06+D3(BJ)": [-5.23, -3.97]}, "the_same_at_the_k_points_of_the_adatom's_runs,_which_can_miss_the_edges": {"r²SCAN+rVV10": [-5.4, -3.71], "HSE06+D3(BJ)": [-5.54, -3.54]}}, "free_atom": {"moment_muB": {"r²SCAN+rVV10": 3.0, "rev-vdW-DF2": 3.0, "PBEsol": 3.0, "HSE06+D3(BJ)": 3.0}}, "notes_on_the_results": {"doubts": ["The search met a structure in which the atom has gone beneath the surface, or displaced or reacted with its atoms, and which is 0.62 eV lower in rev-vdW-DF2. So any barriers are those of a metastable adatom, and the barrier to that structure, which wasn't calculated, may be lower."]}, "run_times": ["r²SCAN+rVV10 relaxation of a clean slab (60 atoms): 108 s on 16 vCPUs (AMD EPYC).", "search for sites and paths on the learned potential PET-MAD-S v1.6.0 (61 atoms): 326 s on 8 vCPUs (AMD EPYC).", "r²SCAN+rVV10 single points that steer the search in the DFT code, 4 runs (61 atoms): 13 to 27 s each on one H100.", "search for sites and paths on the learned potential PET-OMat-S v1.0.0, corrected to the DFT points so far, 9 runs (61 atoms): 25 to 2,546 s each on 8 vCPUs (AMD EPYC, Intel Xeon).", "r²SCAN+rVV10 points that settle a minimum, and its search for lower states, in the DFT code (61 atoms): 70 s on one H100.", "r²SCAN+rVV10 single point of a clean slab, with the search for lower states, in the DFT code (60 atoms): 151 s on 16 vCPUs (AMD EPYC).", "r²SCAN+rVV10 states of a free atom in the DFT code (1 atoms): 49 s on 8 vCPUs (AMD EPYC).", "r²SCAN+rVV10 single point of a clean slab, for its band edges, in the DFT code (60 atoms): 16 s on one H200.", "rev-vdW-DF2 relaxation of a clean slab, 2 runs (60 atoms): 60 to 90 s each on 16 vCPUs (AMD EPYC).", "rev-vdW-DF2 single point of a clean slab, with the search for lower states, in the DFT code (60 atoms): 99 s on 16 vCPUs (AMD EPYC).", "rev-vdW-DF2 states of a free atom in the DFT code (1 atoms): 31 s on 8 vCPUs (AMD EPYC).", "rev-vdW-DF2 points that settle a minimum, and its search for lower states, in the DFT code, 5 runs (61 atoms): 27 to 64 s each on one H100.", "rev-vdW-DF2 single points that steer the search in the DFT code, 12 runs (61 atoms): 12 to 28 s each on one H100.", "rev-vdW-DF2 points that settle a saddle, and its search for lower states, in the DFT code, 3 runs (61 atoms): 31 to 50 s each on one H100.", "PBEsol relaxation of a clean slab, 2 runs (60 atoms): 11 to 75 s each on 16 vCPUs (AMD EPYC).", "PBEsol single point of a clean slab, with the search for lower states, in the DFT code (60 atoms): 97 s on 16 vCPUs (AMD EPYC).", "PBEsol states of a free atom in the DFT code (1 atoms): 16 s on 8 vCPUs (AMD EPYC).", "PBEsol points that settle a minimum, and its search for lower states, in the DFT code (61 atoms): 55 s on one H100.", "HSE06+D3(BJ) single point of a clean slab, with the search for lower states, in the DFT code (60 atoms): 39 s on one H200.", "HSE06+D3(BJ) states of a free atom in the DFT code (1 atoms): 51 s on 8 vCPUs (AMD EPYC).", "HSE06+D3(BJ) single point of a clean slab, for its band edges, in the DFT code (60 atoms): 11 s on one H200.", "HSE06+D3(BJ) single points, with the search for lower states, in the DFT code (61 atoms): 50 s on one H100."]}